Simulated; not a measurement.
{"formula": "Ga2AsP", "space_group": "I-42d", "property": "point defect", "of": {"defect": "interstitial P"}, "method": {"name": "r²SCAN supercell at one k-point, searched from several starting structures in PBEsol, corrected for its size, and set against HSE06's band edges", "program": "VASP 6.6.1, with our DFT code for the band edges and the permittivity, and pydefect 0.10.1 for the correction"}, "notes": ["Charges from +1 to −3 were calculated, in a supercell of 48 atoms whose images lie 10.4 Å apart. There, at one mean-value k-point, away from Γ, VASP relaxed 17 defect structures with PBEsol, and then, with r²SCAN, the best at each charge that the defect held. A relaxation stops, often at its first step in the second functional, once it is predicted to gain under 4 meV more in the first or 8 meV in the second, and that gain is counted. One that runs out of steps may have up to 50 meV left. The size correction (after Kumagai and Oba) uses a static permittivity of 12.3 to 12.4 by axis.", "The remaining notes are on the crystal's structure and ground state.", "The gap in r²SCAN is typically 20 to 30% too narrow, by our tests."], "caution": "Some of these results are doubtful; see the notes after them.", "values": {"host_band_gap_eV": 2.05, "stable_charges": [1, 0, -1], "transition_levels": [{"charges": "+1/0", "above_valence_band_eV": 0.8, "below_conduction_band_eV": 1.25}, {"charges": "0/-1", "above_valence_band_eV": 0.98, "below_conduction_band_eV": 1.07}], "formation_energy_with_fermi_level_at_valence_band_top_eV": {"+1": 2.79, "0": 3.59, "-1": 4.57}, "formation_energy_with_fermi_level_in_mid_gap_eV": 3.54, "growth_for_these_energies": {"favours_the_defect": "most", "chemical_potentials_from_elements_at_0_K_eV": {"P": -0.14}, "in_equilibrium_with": ["elemental As", "solid GaAs from the Materials Project", "solid GaP from the Materials Project"]}, "opposite_growth": {"chemical_potentials_from_elements_at_0_K_eV": {"P": -1.05}, "in_equilibrium_with": ["elemental Ga", "solid GaP from the Materials Project"], "adds_to_formation_energy_eV": 0.91}, "unpaired_electrons": {"+1": 0, "0": 1, "-1": 0}, "capture_of_a_carrier": {"charge_before": 0, "captures": "electron", "zero_phonon_line_eV": 1.07, "relaxation_energy_eV": 0.25, "mean_phonon_energy_meV": 28, "huang_rhys_factor": 8.8, "classical_barrier_to_nonradiative_capture_eV": 0.67, "emission_peak_if_radiative_eV": 0.82, "emission_width_at_300_K_eV": 0.28}}, "structure": {"cell": {"a": 5.558, "c": 11.104}, "sites": [["Ga", "8d", 0.2621, 0.25, 0.125], ["As", "4a", 0, 0, 0], ["P", "4b", 0, 0, 0.5]], "relaxed_in": "r²SCAN", "starting_structure": "a calculated one from the Alexandria database"}, "ground_state": {"method": "r²SCAN", "program": "our DFT code", "energy_above_hull_meV_per_atom": 3, "magnetic_order": "none"}, "notes_on_the_results": {"notes": ["Aligned by the mean electrostatic potential, HSE06's valence-band top lies 0.20 eV below r²SCAN's, and its conduction-band bottom 0.22 eV above r²SCAN's, whose gap is 1.63 eV with the supercell's settings. Unless it is said below, a deep level stays put while those edges move, so its depth changes by that edge's shift.", "At a charge of −1, it has 1 P at 2.14 Å and 2 Ga at 2.25 to 2.29 Å, and one P atom has moved 1.1 Å away from it. At a charge of 0, with one unpaired electron and 60% of the atoms' spin on two P, it has 1 P at 2.09 Å and 2 Ga at 2.27 to 2.37 Å, and one P atom has moved 1.0 Å away from it. At a charge of +1, it has 1 Ga at 2.22 Å and 2 As at 2.29 to 2.33 Å, and one Ga atom has moved 0.8 Å away from it.", "These energies put the crystal 3 meV per atom above its competing phases of other formulas, which is within the functional's error, so it is taken as level with them, which narrows the chemical potentials' range or fixes them. From its element at 0 K, whatever else that would form, it costs 0.14 eV less.", "At a charge of 0 the defect can capture an electron from the conduction-band bottom, which frees 1.07 eV. The atoms then move, by 2.7 amu^½ Å in mass-weighted distance, and give 0.25 eV to phonons, so the emission peaks at 0.82 eV. Of that relaxation, 0.04 eV is the correction for the cell's size, mostly for the ions' polarisation beyond it. The motion and its forces are only those within the cell. By the forces that set off that motion, the phonons' mean energy is 28 meV, and so the Huang–Rhys factor is 8.8. That makes the band 0.20 eV wide at half its height in the cold, and 0.28 eV at 300 K. The two states' parabolas cross 0.67 eV up, which is the classical barrier to capture without light. Any error in HSE06's gap passes into these energies. Stiff modes rule the phonons' mean energy, so the Huang–Rhys factor is a lower bound. In our tests in GaN, this method's emission peaks were 0.15 to 0.9 eV too low.", "With the Fermi level at the valence-band top, the formation energy is 10.52 eV at a charge of −3. By these runs that charge is never stable, and in a larger cell the defect may not keep it.", "The charge 0 is stable by only 0.09 eV, which is within this method's error, so it may not be stable at all. Each charge's spin was chosen at a k-point that splits degenerate levels, and in PBEsol unless another came close there, so a higher one may be the true one. Only its likeliest places were calculated, so a lower one may have been missed. Only the nearest neighbours are listed, so longer bonds may be left out.", "The remaining notes are on the crystal's structure and ground state.", "An estimate puts this formula's other structure higher. It rests on a stored DFT result in our DFT code's r²SCAN+rVV10, shifted by a fit to the scale of our DFT code's r²SCAN. Only the shift depends on a structure that a learned potential relaxed."], "on_the_method": {"known_error": "This sort of defect wasn't checked systematically, but donors' levels deeper than 0.1 eV were 0.4 eV from measured ones on average, and anion vacancies' 0.6 eV; formation energies were 0.5 eV off for Schottky and Frenkel pairs, nearly all in halides, and a like calculation of neutral oxygen vacancies was 0.8 eV off."}}, "run_times": {"this_property": ["Our DFT code, r²SCAN single point (8 atoms, 75 k-points): 8 s on 4 vCPUs (Intel Xeon).", "Our DFT code, HSE06 single point with band energies (8 atoms, 75 k-points, bands at 3 k-points): 26 s on 16 vCPUs (AMD EPYC).", "Our DFT code, r²SCAN single point with band energies (8 atoms, 147 k-points, bands at 4 k-points): 10 s on 4 vCPUs (Intel Xeon).", "Our DFT code, r²SCAN DFPT Γ-point phonons, permittivity and Born charges with their ground state (8 atoms, 5×5×5 k-mesh, 8×8×8 k-mesh for the density and further k-points of its own for the field's response): 42 s on 16 vCPUs (AMD EPYC).", "pydefect, finite-size charge corrections, 20 runs: 2 to 4 s each on 4 vCPUs, summing to 52 s.", "Its runs, timed or not, include those on the perfect crystal, and any on an element, but not those behind its hull of competing phases."]}}